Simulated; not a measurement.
{"material": "amorphous Zr₀.₆Zn₀.₄O₁.₆ on 4H-SiC", "family": "amorphous insulators on GaN and silicon carbide", "design": {"channel": "4H-SiC", "host": "Zr", "guest": "Zn", "share": 0.4, "nitrogen": 0}, "what": "band alignment of amorphous Zr₀.₆Zn₀.₄O₁.₆ on 4H-SiC(0001)", "method": "The line-up is the mean of 10 stacks in r²SCAN, and the insulator's edges are the median of 6 vibrating cells in dielectric-dependent PBE0. All were quenched with the learned potential PET-MAD. The channel's edges are HSE06's, with spin–orbit coupling. The code is our DFT code, but for the channel's lattice and spin–orbit shift and the permittivity, which are VASP's. The interfaces are abrupt, with no interlayer. A stack has a gap if r²SCAN gives it over 0.3 eV at its one k-point. The others are averaged in, and the barriers are unsound if they are the majority. The optical permittivity is from r²SCAN in VASP.", "check_against_measurements": {"summary": "Barriers for holes were compared with 18 photoemission values from three groups, mostly of simple oxides on GaN. A change of insulator within one group's values was 0.63 eV off, against 1.03 eV for predicting no change, but among the metal oxides alone it was hardly better than predicting no change. Barriers for electrons failed the same check (1.6 eV off, no better than no change), and oxynitrides, the interface's own dipole and the other properties are unchecked.", "properties": {"barrier for holes": {"bar": "missed, with an error in a change of 0.63 eV, where 0.5 was allowed and predicting no change gives 1.03", "least_change_taken_as_resolved": "0.65 eV"}}, "failed": {"barrier for electrons": "an error in a change of 1.63 eV, against a bar of 0.50 and 1.60 for predicting no change"}}, "known_limit": "Against 12 measured cases on GaN and SiC, ten of this method's conduction edges were within about 0.8 eV, as often high as low. MgO's was about 3 eV too low, and that of an oxide of Al and Ti 1.5 eV too high. So a change in the barrier for electrons between insulators was no better than predicting none.", "caveats": ["By our own rule, a cell is partly crystallised if its cations' strongest Bragg peak is over half a perfect crystal's. Glassy ones have 0.15 to 0.4 of it, and some lie between.", "The hybrid's gaps of these glasses can miss those of real films by about 2 eV either way. Silica's is 9.9 eV against a measured 8.9 (Afanas'ev and Stesmans, 2000), and MgO's barriers on GaN are 2.3 eV for holes and 0.1 for electrons, against a measured 1.2 and 2.8 (Supardan and colleagues, 2019)."], "percent_of_stacks_with_a_gap": 100.0, "channel_gap_ev": 3.137, "values": {"electron_barrier_ev": 0.34, "hole_barrier_ev": 1.809, "insulator_gap_ev": 5.286, "density_g_cm3": 5.439, "optical_permittivity": 4.397}, "standard_errors_of_sampling": {"electron_barrier_ev": 0.097, "hole_barrier_ev": 0.078, "insulator_gap_ev": 0.11, "density_g_cm3": 0.032, "optical_permittivity": 0.039}, "partly_crystallised_but_counted_with_the_rest": {"stacks": "0 of 10", "cells_of_the_glass": "0 of 6"}, "definitions": "The barrier for holes is the channel's valence edge less the insulator's, and that for electrons is the insulator's conduction edge less the channel's. By our own rule, the glass's valence edge passes over one filled level for every 20 anions, which in oxides usually puts it 0.2 to 0.7 eV under the highest, and with nitrogen can put it further. Its conduction edge passes over up to as many empty levels that are spread over fewer than ten atoms.", "run_times": ["r²SCAN and HSE06 on the channel's crystal in our DFT code (8 atoms): 8 s on 16 vCPUs (Intel Xeon).", "melt, quench and vibrations of the glass with PET-MAD, 6 runs (109 atoms): 2,096 to 2,521 s each on 4 vCPUs (AMD EPYC).", "r²SCAN relaxation of the glass in our DFT code, 6 runs (109 atoms): 171 to 1,187 s each on 16 vCPUs (AMD EPYC, Intel Xeon).", "levels of the glass in our DFT code, once with HSE06 and twice with dielectric-dependent PBE0, 6 runs (109 atoms): 314 to 492 s each on 16 vCPUs (AMD EPYC, Intel Xeon).", "melt and quench of the insulator on the channel with PET-MAD, 10 runs (284 atoms): 962 to 2,469 s each on 16 vCPUs (AMD EPYC).", "r²SCAN relaxation of the stack in our DFT code, 10 runs (380 atoms): 223 to 596 s each on 16 vCPUs (Intel Xeon)."]}